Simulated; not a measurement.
{"material": "amorphous Zr₀.₇Al₀.₃O₁.₈₅ on 4H-SiC", "family": "amorphous insulators on GaN and silicon carbide", "design": {"channel": "4H-SiC", "host": "Zr", "guest": "Al", "share": 0.3, "nitrogen": 0}, "what": "one periodic stack of amorphous Zr₀.₇Al₀.₃O₁.₈₅ and 4H-SiC(0001), with two interfaces", "formula": "Al10Zr24C120H24O75Si120", "method": "Quenched from the melt with the learned potential PET-MAD, and partly relaxed in r²SCAN with the channel's inner planes held. The barriers use this stack's line-up, HSE06 edges for the channel, and dielectric-dependent PBE0 edges for the vibrating glass. The channel is two mirrored halves, whose backs are capped with hydrogen and face each other across a gap.", "check_against_measurements": {"summary": "Barriers for holes were compared with 18 photoemission values from three groups, mostly of simple oxides on GaN. A change of insulator within one group's values was 0.63 eV off, against 1.03 eV for predicting no change, but among the metal oxides alone it was hardly better than predicting no change. Barriers for electrons failed the same check (1.6 eV off, no better than no change), and oxynitrides, the interface's own dipole and the other properties are unchecked.", "properties": {"barrier for holes": {"bar": "missed, with an error in a change of 0.63 eV, where 0.5 was allowed and predicting no change gives 1.03", "least_change_taken_as_resolved": "0.65 eV"}}, "failed": {"barrier for electrons": "an error in a change of 1.63 eV, against a bar of 0.50 and 1.60 for predicting no change"}}, "known_limit": "Against 12 measured cases on GaN and SiC, ten of this method's conduction edges were within about 0.8 eV, as often high as low. MgO's was about 3 eV too low, and that of an oxide of Al and Ti 1.5 eV too high. So a change in the barrier for electrons between insulators was no better than predicting none.", "caveats": ["By our own rule, a cell is partly crystallised if its cations' strongest Bragg peak is over half a perfect crystal's. Glassy ones have 0.15 to 0.4 of it, and some lie between.", "The hybrid's gaps of these glasses can miss those of real films by about 2 eV either way. Silica's is 9.9 eV against a measured 8.9 (Afanas'ev and Stesmans, 2000), and MgO's barriers on GaN are 2.3 eV for holes and 0.1 for electrons, against a measured 1.2 and 2.8 (Supardan and colleagues, 2019)."], "quench_ps": 13.8, "partly_crystallised": false, "strongest_bragg_peak_of_the_cations": 0.287, "barriers_ev": {"electrons": 0.967, "holes": 1.924}, "r2scan_gap_at_one_k_point_ev": 3.063, "largest_force_left_ev_angstrom": 0.084, "structure_from_learned_potential": {"lattice_angstrom": [[9.228, 5.328, 0.0], [-9.228, 5.328, 0.0], [0.0, 0.0, 43.493]], "sites_fractional": [["Si", 0.0028, 0.5051, 0.631], ["Si", 0.1686, 0.8396, 0.631], ["Si", 0.9972, 0.0015, 0.6294], ["Si", 0.166, 0.3346, 0.6306], ["Si", 0.3354, 0.6685, 0.63], ["Si", 0.3407, 0.1686, 0.6296], ["Si", 0.5003, 0.5012, 0.6295], ["Si", 0.6692, 0.834, 0.6273], ["Si", 0.5022, 0.9941, 0.633], ["Si", 0.666, 0.3378, 0.63], ["Si", 0.8339, 0.6699, 0.6295], ["Si", 0.8335, 0.1699, 0.6306], ["C", 0.1683, 0.6712, 0.6167], ["C", 0.3371, 0.999, 0.6162], ["C", 0.1684, 0.1678, 0.6168], ["C", 0.3323, 0.5002, 0.6159], ["C", 0.5011, 0.8321, 0.615], ["C", 0.5015, 0.3362, 0.6148], ["C", 0.668, 0.6664, 0.6145], ["C", 0.8339, 0.0046, 0.6146], ["C", 0.665, 0.1674, 0.6173], ["C", 0.8359, 0.5034, 0.6162], ["C", 0.0011, 0.836, 0.6157], ["C", 0.0006, 0.3369, 0.6161], ["Si", 0.1669, 0.6677, 0.5726], ["Si", 0.3342, 0.9993, 0.5727], ["Si", 0.167, 0.167, 0.5726], ["Si", 0.3329, 0.4999, 0.5723], ["Si", 0.4997, 0.8333, 0.572], ["Si", 0.5003, 0.3337, 0.5719], ["Si", 0.6668, 0.6662, 0.5716], ["Si", 0.8335, 0.0013, 0.5717], ["Si", 0.6657, 0.1663, 0.573], ["Si", 0.8339, 0.5005, 0.5724], ["Si", 0.0003, 0.8338, 0.5722], ["Si", 1.0, 0.3341, 0.5725], ["C", 0.1667, 0.5, 0.5578], ["C", 0.3333, 0.8333, 0.5578], ["C", 0.1667, 1.0, 0.5578], ["C", 0.3333, 0.3333, 0.5578], ["C", 0.5, 0.6667, 0.5578], ["C", 0.5, 0.1667, 0.5578], ["C", 0.6667, 0.5, 0.5578], ["C", 0.8333, 0.8333, 0.5578], ["C", 0.6667, 1.0, 0.5578], ["C", 0.8333, 0.3333, 0.5578], ["C", 0.0, 0.6667, 0.5578], ["C", 0.0, 0.1667, 0.5578], ["Si", 0.1667, 0.5, 0.5143], ["Si", 0.3333, 0.8333, 0.5143], ["Si", 0.1667, 1.0, 0.5143], ["Si", 0.3333, 0.3333, 0.5143], ["Si", 0.5, 0.6667, 0.5143], ["Si", 0.5, 0.1667, 0.5143], ["Si", 0.6667, 0.5, 0.5143], ["Si", 0.8333, 0.8333, 0.5143], ["Si", 0.6667, 1.0, 0.5143], ["Si", 0.8333, 0.3333, 0.5143], ["Si", 0.0, 0.6667, 0.5143], ["Si", 0.0, 0.1667, 0.5143], ["C", 0.1667, 0.6667, 0.4998], ["C", 0.3333, 0.0, 0.4998], ["C", 0.1667, 0.1667, 0.4998], ["C", 0.3333, 0.5, 0.4998], ["C", 0.5, 0.8333, 0.4998], ["C", 0.5, 0.3333, 0.4998], ["C", 0.6667, 0.6667, 0.4998], ["C", 0.8333, 0.0, 0.4998], ["C", 0.6667, 0.1667, 0.4998], ["C", 0.8333, 0.5, 0.4998], ["C", 0.0, 0.8333, 0.4998], ["C", 0.0, 0.3333, 0.4998], ["Si", 0.1667, 0.6667, 0.4564], ["Si", 0.3333, 0.0, 0.4564], ["Si", 0.1667, 0.1667, 0.4564], ["Si", 0.3333, 0.5, 0.4564], ["Si", 0.5, 0.8333, 0.4564], ["Si", 0.5, 0.3333, 0.4564], ["Si", 0.6667, 0.6667, 0.4564], ["Si", 0.8333, 0.0, 0.4564], ["Si", 0.6667, 0.1667, 0.4564], ["Si", 0.8333, 0.5, 0.4564], ["Si", 0.0, 0.8333, 0.4564], ["Si", 0.0, 0.3333, 0.4564], ["C", 1.0, 0.5, 0.4421], ["C", 0.1667, 0.8333, 0.4421], ["C", 0.0, 0.0, 0.4421], ["C", 0.1667, 0.3333, 0.4421], ["C", 0.3333, 0.6667, 0.4421], ["C", 0.3333, 0.1667, 0.4421], ["C", 0.5, 0.5, 0.4421], ["C", 0.6667, 0.8333, 0.4421], ["C", 0.5, 1.0, 0.4421], ["C", 0.6667, 0.3333, 0.4421], ["C", 0.8333, 0.6667, 0.4421], ["C", 0.8333, 0.1667, 0.4421], ["Si", 1.0, 0.5, 0.3985], ["Si", 0.1667, 0.8333, 0.3985], ["Si", 0.0, 0.0, 0.3985], ["Si", 0.1667, 0.3333, 0.3985], ["Si", 0.3333, 0.6667, 0.3985], ["Si", 0.3333, 0.1667, 0.3985], ["Si", 0.5, 0.5, 0.3985], ["Si", 0.6667, 0.8333, 0.3985], ["Si", 0.5, 1.0, 0.3985], ["Si", 0.6667, 0.3333, 0.3985], ["Si", 0.8333, 0.6667, 0.3985], ["Si", 0.8333, 0.1667, 0.3985], ["C", 0.1667, 0.6667, 0.384], ["C", 0.3333, 0.0, 0.384], ["C", 0.1667, 0.1667, 0.384], ["C", 0.3333, 0.5, 0.384], ["C", 0.5, 0.8333, 0.384], ["C", 0.5, 0.3333, 0.384], ["C", 0.6667, 0.6667, 0.384], ["C", 0.8333, 0.0, 0.384], ["C", 0.6667, 0.1667, 0.384], ["C", 0.8333, 0.5, 0.384], ["C", 0.0, 0.8333, 0.384], ["C", 0.0, 0.3333, 0.384], ["H", 0.1667, 0.6667, 0.3594], ["H", 0.3333, 0.0, 0.3594], ["H", 0.1667, 0.1667, 0.3594], ["H", 0.3333, 0.5, 0.3594], ["H", 0.5, 0.8333, 0.3594], ["H", 0.5, 0.3333, 0.3594], ["H", 0.6667, 0.6667, 0.3594], ["H", 0.8333, 0.0, 0.3594], ["H", 0.6667, 0.1667, 0.3594], ["H", 0.8333, 0.5, 0.3594], ["H", 0.0, 0.8333, 0.3594], ["H", 0.0, 0.3333, 0.3594], ["Si", 0.9982, 0.502, 0.999], ["Si", 0.1693, 0.84, 0.9984], ["Si", 0.999, 0.0033, 0.9992], ["Si", 0.1713, 0.3401, 0.9988], ["Si", 0.3402, 0.6682, 0.9997], ["Si", 0.3359, 0.1708, 1.0], ["Si", 0.508, 0.5024, 0.0013], ["Si", 0.6722, 0.8437, 0.0002], ["Si", 0.4982, 0.0001, 0.0001], ["Si", 0.6633, 0.3288, 0.0026], ["Si", 0.8366, 0.6712, 0.0012], ["Si", 0.84, 0.1715, 0.9986], ["C", 0.169, 0.67, 0.0119], ["C", 0.3337, 0.0027, 0.0145], ["C", 0.1672, 0.1702, 0.013], ["C", 0.3381, 0.5017, 0.0145], ["C", 0.5021, 0.8361, 0.0148], ["C", 0.5004, 0.3339, 0.0161], ["C", 0.6711, 0.6738, 0.0142], ["C", 0.8376, 0.0062, 0.0149], ["C", 0.6692, 0.1645, 0.0141], ["C", 0.8328, 0.5013, 0.0147], ["C", 0.0033, 0.838, 0.014], ["C", 0.0036, 0.3387, 0.0136], ["Si", 0.1671, 0.6674, 0.0569], ["Si", 0.3331, 0.0002, 0.0578], ["Si", 0.1665, 0.1673, 0.0572], ["Si", 0.3339, 0.5, 0.0578], ["Si", 0.5004, 0.8338, 0.0579], ["Si", 0.4995, 0.3331, 0.0586], ["Si", 0.6674, 0.6682, 0.0579], ["Si", 0.8341, 0.0013, 0.0579], ["Si", 0.6672, 0.1656, 0.0578], ["Si", 0.8335, 0.5003, 0.0581], ["Si", 0.0009, 0.8346, 0.0577], ["Si", 0.0006, 0.3342, 0.0574], ["C", 0.1667, 0.5, 0.0722], ["C", 0.3333, 0.8333, 0.0722], ["C", 0.1667, 1.0, 0.0722], ["C", 0.3333, 0.3333, 0.0722], ["C", 0.5, 0.6667, 0.0722], ["C", 0.5, 0.1667, 0.0722], ["C", 0.6667, 0.5, 0.0722], ["C", 0.8333, 0.8333, 0.0722], ["C", 0.6667, 1.0, 0.0722], ["C", 0.8333, 0.3333, 0.0722], ["C", 0.0, 0.6667, 0.0722], ["C", 0.0, 0.1667, 0.0722], ["Si", 0.1667, 0.5, 0.1158], ["Si", 0.3333, 0.8333, 0.1158], ["Si", 0.1667, 1.0, 0.1158], ["Si", 0.3333, 0.3333, 0.1158], ["Si", 0.5, 0.6667, 0.1158], ["Si", 0.5, 0.1667, 0.1158], ["Si", 0.6667, 0.5, 0.1158], ["Si", 0.8333, 0.8333, 0.1158], ["Si", 0.6667, 1.0, 0.1158], ["Si", 0.8333, 0.3333, 0.1158], ["Si", 0.0, 0.6667, 0.1158], ["Si", 0.0, 0.1667, 0.1158], ["C", 0.1667, 0.6667, 0.1303], ["C", 0.3333, 0.0, 0.1303], ["C", 0.1667, 0.1667, 0.1303], ["C", 0.3333, 0.5, 0.1303], ["C", 0.5, 0.8333, 0.1303], ["C", 0.5, 0.3333, 0.1303], ["C", 0.6667, 0.6667, 0.1303], ["C", 0.8333, 0.0, 0.1303], ["C", 0.6667, 0.1667, 0.1303], ["C", 0.8333, 0.5, 0.1303], ["C", 0.0, 0.8333, 0.1303], ["C", 0.0, 0.3333, 0.1303], ["Si", 0.1667, 0.6667, 0.1737], ["Si", 0.3333, 0.0, 0.1737], ["Si", 0.1667, 0.1667, 0.1737], ["Si", 0.3333, 0.5, 0.1737], ["Si", 0.5, 0.8333, 0.1737], ["Si", 0.5, 0.3333, 0.1737], ["Si", 0.6667, 0.6667, 0.1737], ["Si", 0.8333, 0.0, 0.1737], ["Si", 0.6667, 0.1667, 0.1737], ["Si", 0.8333, 0.5, 0.1737], ["Si", 0.0, 0.8333, 0.1737], ["Si", 0.0, 0.3333, 0.1737], ["C", 1.0, 0.5, 0.188], ["C", 0.1667, 0.8333, 0.188], ["C", 0.0, 0.0, 0.188], ["C", 0.1667, 0.3333, 0.188], ["C", 0.3333, 0.6667, 0.188], ["C", 0.3333, 0.1667, 0.188], ["C", 0.5, 0.5, 0.188], ["C", 0.6667, 0.8333, 0.188], ["C", 0.5, 1.0, 0.188], ["C", 0.6667, 0.3333, 0.188], ["C", 0.8333, 0.6667, 0.188], ["C", 0.8333, 0.1667, 0.188], ["Si", 1.0, 0.5, 0.2316], ["Si", 0.1667, 0.8333, 0.2316], ["Si", 0.0, 0.0, 0.2316], ["Si", 0.1667, 0.3333, 0.2316], ["Si", 0.3333, 0.6667, 0.2316], ["Si", 0.3333, 0.1667, 0.2316], ["Si", 0.5, 0.5, 0.2316], ["Si", 0.6667, 0.8333, 0.2316], ["Si", 0.5, 1.0, 0.2316], ["Si", 0.6667, 0.3333, 0.2316], ["Si", 0.8333, 0.6667, 0.2316], ["Si", 0.8333, 0.1667, 0.2316], ["C", 0.1667, 0.6667, 0.2461], ["C", 0.3333, 0.0, 0.2461], ["C", 0.1667, 0.1667, 0.2461], ["C", 0.3333, 0.5, 0.2461], ["C", 0.5, 0.8333, 0.2461], ["C", 0.5, 0.3333, 0.2461], ["C", 0.6667, 0.6667, 0.2461], ["C", 0.8333, 0.0, 0.2461], ["C", 0.6667, 0.1667, 0.2461], ["C", 0.8333, 0.5, 0.2461], ["C", 0.0, 0.8333, 0.2461], ["C", 0.0, 0.3333, 0.2461], ["H", 0.1667, 0.6667, 0.2707], ["H", 0.3333, 0.0, 0.2707], ["H", 0.1667, 0.1667, 0.2707], ["H", 0.3333, 0.5, 0.2707], ["H", 0.5, 0.8333, 0.2707], ["H", 0.5, 0.3333, 0.2707], ["H", 0.6667, 0.6667, 0.2707], ["H", 0.8333, 0.0, 0.2707], ["H", 0.6667, 0.1667, 0.2707], ["H", 0.8333, 0.5, 0.2707], ["H", 0.0, 0.8333, 0.2707], ["H", 0.0, 0.3333, 0.2707], ["O", 0.1682, 0.1173, 0.7092], ["Zr", 0.7804, 0.2359, 0.816], ["O", 0.8987, 0.6622, 0.9034], ["O", 0.6503, 0.3152, 0.9655], ["O", 0.2347, 0.5063, 0.9112], ["O", 0.5042, 0.502, 0.6666], ["Zr", 0.7023, 0.6922, 0.8842], ["O", 0.4059, 0.9039, 0.9054], ["O", 0.6855, 0.0069, 0.9127], ["O", 0.2956, 0.1858, 0.8457], ["Al", 0.1745, 0.6562, 0.7647], ["O", 0.0113, 0.52, 0.6694], ["O", 0.837, 0.684, 0.668], ["Zr", 0.9986, 0.684, 0.7022], ["O", 0.4758, 0.9822, 0.8453], ["O", 0.1818, 0.3604, 0.9608], ["O", 0.1601, 0.0013, 0.9063], ["O", 0.3219, 0.8175, 0.78], ["O", 0.5528, 0.9099, 0.738], ["Zr", 0.1796, 0.0705, 0.7548], ["Zr", 0.6233, 0.5023, 0.7022], ["O", 0.2471, 0.623, 0.839], ["Zr", 0.4901, 0.3347, 0.8667], ["Zr", 0.3046, 0.829, 0.8256], ["Al", 0.0984, 0.4423, 0.8188], ["O", 0.8169, 0.5047, 0.7161], ["O", 0.9593, 0.8318, 0.7189], ["Zr", 0.9942, 0.8425, 0.9303], ["O", 0.4904, 0.1798, 0.8997], ["O", 0.1647, 0.8573, 0.9601], ["O", 0.3912, 0.6243, 0.7213], ["O", 0.6822, 0.7932, 0.8459], ["O", 0.9766, 0.0171, 0.8476], ["Zr", 0.0141, 0.3715, 0.9271], ["O", 0.2106, 0.3758, 0.7334], ["O", 0.5096, 0.5333, 0.86], ["O", 0.6753, 0.7084, 0.7153], ["O", 0.3638, 0.669, 0.9626], ["Al", 0.8274, 0.8377, 0.6899], ["O", 0.5222, 0.3786, 0.8166], ["O", 0.1488, 0.6494, 0.7242], ["O", 0.6168, 0.1913, 0.7239], ["O", 0.3413, 0.1717, 0.9626], ["Zr", 0.3454, 0.0398, 0.9298], ["Al", 0.097, 0.3023, 0.7679], ["O", 0.2335, 0.2583, 0.783], ["Zr", 0.5873, 0.5972, 0.8148], ["O", 0.4507, 0.5765, 0.784], ["Zr", 0.5063, 0.8309, 0.9334], ["Zr", 0.8224, 0.8993, 0.7587], ["O", 0.0145, 0.9204, 0.7796], ["O", 0.845, 0.6703, 0.9631], ["O", 0.3452, 0.0928, 0.784], ["O", 0.5249, 0.496, 0.9641], ["Zr", 0.1226, 0.1636, 0.8736], ["O", 0.8142, 0.3525, 0.9111], ["Zr", 0.5338, 0.8141, 0.699], ["Al", 0.3521, 0.2321, 0.8068], ["O", 0.6415, 0.4761, 0.9011], ["Zr", 0.9515, 0.738, 0.8063], ["O", 0.9734, 0.3309, 0.7174], ["Al", 0.8443, 0.0275, 0.9348], ["Al", 0.805, 0.971, 0.8338], ["O", 0.337, 0.6658, 0.6679], ["Zr", 0.3767, 0.461, 0.9314], ["Zr", 0.7839, 0.3035, 0.6996], ["O", 0.9748, 0.9925, 0.6668], ["O", 0.0436, 0.5133, 0.8871], ["O", 0.7663, 0.1015, 0.85], ["O", 0.1533, 0.335, 0.6687], ["O", 0.0156, 0.6498, 0.7769], ["O", 0.7715, 0.9747, 0.7942], ["O", 0.6771, 0.2941, 0.8549], ["O", 0.1419, 0.356, 0.8521], ["O", 0.1251, 0.824, 0.8342], ["Zr", 0.4845, 0.0396, 0.7545], ["O", 0.9933, 0.1823, 0.9096], ["O", 0.6318, 0.1638, 0.7862], ["Zr", 0.6005, 0.085, 0.8808], ["O", 0.5318, 0.6688, 0.9129], ["O", 0.4771, 0.9857, 0.9624], ["O", 0.8628, 0.1777, 0.9608], ["O", 0.5068, 0.9643, 0.6698], ["O", 0.759, 0.7081, 0.7854], ["Zr", 0.1912, 0.5055, 0.6999], ["O", 0.8098, 0.9753, 0.7128], ["O", 0.9764, 0.4914, 0.9609], ["O", 0.9773, 0.9918, 0.9612], ["O", 0.8396, 0.1797, 0.6684], ["O", 0.6835, 0.8752, 0.9629], ["O", 0.9737, 0.2692, 0.7994], ["O", 0.162, 0.8547, 0.6698], ["O", 0.9386, 0.4548, 0.8293], ["O", 0.3604, 0.164, 0.6662], ["O", 0.0009, 0.1208, 0.7505], ["Al", 0.2531, 0.029, 0.6913], ["O", 0.3287, 0.3109, 0.8997], ["Zr", 0.0028, 0.1589, 0.702], ["Zr", 0.7602, 0.4745, 0.9379], ["Zr", 0.8589, 0.4901, 0.8697], ["O", 0.8385, 0.8755, 0.911], ["O", 0.7993, 0.6206, 0.8442], ["O", 0.4889, 0.4136, 0.735], ["O", 0.2986, 0.9917, 0.7279], ["Al", 0.2003, 0.5202, 0.8728], ["Al", 0.3921, 0.4957, 0.7481], ["O", 0.672, 0.3572, 0.6676], ["O", 0.6796, 0.8284, 0.6645], ["O", 0.1656, 0.4985, 0.7803]]}, "structure_after_r2scan": {"lattice_angstrom": [[9.228, 5.328, 0.0], [-9.228, 5.328, 0.0], [0.0, 0.0, 43.493]], "sites_fractional": [["Si", 0.0014, 0.5028, 0.6309], ["Si", 0.1667, 0.8372, 0.6307], ["Si", 0.9951, 0.9986, 0.6294], ["Si", 0.1643, 0.3317, 0.6306], ["Si", 0.3332, 0.6659, 0.63], ["Si", 0.3388, 0.1661, 0.6298], ["Si", 0.4988, 0.4989, 0.6294], ["Si", 0.6674, 0.8314, 0.6273], ["Si", 0.5001, 0.9917, 0.6329], ["Si", 0.6642, 0.3348, 0.63], ["Si", 0.8321, 0.6674, 0.6293], ["Si", 0.8318, 0.1673, 0.6305], ["C", 0.1668, 0.6693, 0.6167], ["C", 0.3354, 0.9972, 0.6162], ["C", 0.1669, 0.1655, 0.617], ["C", 0.3307, 0.498, 0.616], ["C", 0.4995, 0.8299, 0.6152], ["C", 0.4998, 0.3338, 0.6149], ["C", 0.6665, 0.6645, 0.6145], ["C", 0.8322, 0.0021, 0.6147], ["C", 0.6636, 0.1651, 0.6173], ["C", 0.8342, 0.501, 0.6162], ["C", 0.9994, 0.8337, 0.6157], ["C", 0.9993, 0.3347, 0.6162], ["Si", 0.1667, 0.6674, 0.5726], ["Si", 0.334, 0.999, 0.5727], ["Si", 0.1667, 0.1665, 0.5727], ["Si", 0.3326, 0.4994, 0.5724], ["Si", 0.4995, 0.8328, 0.5721], ["Si", 0.5, 0.3332, 0.572], ["Si", 0.6666, 0.6658, 0.5717], ["Si", 0.8332, 0.0009, 0.5718], ["Si", 0.6654, 0.1658, 0.573], ["Si", 0.8336, 0.5002, 0.5724], ["Si", 0.0, 0.8334, 0.5722], ["Si", 0.9997, 0.3337, 0.5726], ["C", 0.1667, 0.5, 0.5578], ["C", 0.3333, 0.8333, 0.5578], ["C", 0.1667, 1.0, 0.5578], ["C", 0.3333, 0.3333, 0.5578], ["C", 0.5, 0.6667, 0.5578], ["C", 0.5, 0.1667, 0.5578], ["C", 0.6667, 0.5, 0.5578], ["C", 0.8333, 0.8333, 0.5578], ["C", 0.6667, 1.0, 0.5578], ["C", 0.8333, 0.3333, 0.5578], ["C", 0.0, 0.6667, 0.5578], ["C", 0.0, 0.1667, 0.5578], ["Si", 0.1667, 0.5, 0.5143], ["Si", 0.3333, 0.8333, 0.5143], ["Si", 0.1667, 1.0, 0.5143], ["Si", 0.3333, 0.3333, 0.5143], ["Si", 0.5, 0.6667, 0.5143], ["Si", 0.5, 0.1667, 0.5143], ["Si", 0.6667, 0.5, 0.5143], ["Si", 0.8333, 0.8333, 0.5143], ["Si", 0.6667, 1.0, 0.5143], ["Si", 0.8333, 0.3333, 0.5143], ["Si", 0.0, 0.6667, 0.5143], ["Si", 0.0, 0.1667, 0.5143], ["C", 0.1667, 0.6667, 0.4998], ["C", 0.3333, 0.0, 0.4998], ["C", 0.1667, 0.1667, 0.4998], ["C", 0.3333, 0.5, 0.4998], ["C", 0.5, 0.8333, 0.4998], ["C", 0.5, 0.3333, 0.4998], ["C", 0.6667, 0.6667, 0.4998], ["C", 0.8333, 0.0, 0.4998], ["C", 0.6667, 0.1667, 0.4998], ["C", 0.8333, 0.5, 0.4998], ["C", 0.0, 0.8333, 0.4998], ["C", 0.0, 0.3333, 0.4998], ["Si", 0.1667, 0.6667, 0.4564], ["Si", 0.3333, 0.0, 0.4564], ["Si", 0.1667, 0.1667, 0.4564], ["Si", 0.3333, 0.5, 0.4564], ["Si", 0.5, 0.8333, 0.4564], ["Si", 0.5, 0.3333, 0.4564], ["Si", 0.6667, 0.6667, 0.4564], ["Si", 0.8333, 0.0, 0.4564], ["Si", 0.6667, 0.1667, 0.4564], ["Si", 0.8333, 0.5, 0.4564], ["Si", 0.0, 0.8333, 0.4564], ["Si", 0.0, 0.3333, 0.4564], ["C", 1.0, 0.5, 0.4421], ["C", 0.1667, 0.8333, 0.4421], ["C", 0.0, 0.0, 0.4421], ["C", 0.1667, 0.3333, 0.4421], ["C", 0.3333, 0.6667, 0.4421], ["C", 0.3333, 0.1667, 0.4421], ["C", 0.5, 0.5, 0.4421], ["C", 0.6667, 0.8333, 0.4421], ["C", 0.5, 1.0, 0.4421], ["C", 0.6667, 0.3333, 0.4421], ["C", 0.8333, 0.6667, 0.4421], ["C", 0.8333, 0.1667, 0.4421], ["Si", 1.0, 0.5, 0.3985], ["Si", 0.1667, 0.8333, 0.3985], ["Si", 0.0, 0.0, 0.3985], ["Si", 0.1667, 0.3333, 0.3985], ["Si", 0.3333, 0.6667, 0.3985], ["Si", 0.3333, 0.1667, 0.3985], ["Si", 0.5, 0.5, 0.3985], ["Si", 0.6667, 0.8333, 0.3985], ["Si", 0.5, 1.0, 0.3985], ["Si", 0.6667, 0.3333, 0.3985], ["Si", 0.8333, 0.6667, 0.3985], ["Si", 0.8333, 0.1667, 0.3985], ["C", 0.1667, 0.6667, 0.384], ["C", 0.3333, 0.0, 0.384], ["C", 0.1667, 0.1667, 0.384], ["C", 0.3333, 0.5, 0.384], ["C", 0.5, 0.8333, 0.384], ["C", 0.5, 0.3333, 0.384], ["C", 0.6667, 0.6667, 0.384], ["C", 0.8333, 0.0, 0.384], ["C", 0.6667, 0.1667, 0.384], ["C", 0.8333, 0.5, 0.384], ["C", 0.0, 0.8333, 0.384], ["C", 0.0, 0.3333, 0.384], ["H", 0.1667, 0.6667, 0.3594], ["H", 0.3333, 0.0, 0.3594], ["H", 0.1667, 0.1667, 0.3594], ["H", 0.3333, 0.5, 0.3594], ["H", 0.5, 0.8333, 0.3594], ["H", 0.5, 0.3333, 0.3594], ["H", 0.6667, 0.6667, 0.3594], ["H", 0.8333, 0.0, 0.3594], ["H", 0.6667, 0.1667, 0.3594], ["H", 0.8333, 0.5, 0.3594], ["H", 0.0, 0.8333, 0.3594], ["H", 0.0, 0.3333, 0.3594], ["Si", 0.9957, 0.4982, 0.999], ["Si", 0.1669, 0.8369, 0.9985], ["Si", 0.9963, 0.9994, 0.9992], ["Si", 0.1686, 0.3364, 0.9992], ["Si", 0.3374, 0.665, 0.9999], ["Si", 0.3338, 0.1681, 0.9999], ["Si", 0.5051, 0.4997, 0.0014], ["Si", 0.6697, 0.8401, 0.0003], ["Si", 0.4961, 0.9973, 0.0], ["Si", 0.6608, 0.3264, 0.0027], ["Si", 0.834, 0.6674, 0.0012], ["Si", 0.8374, 0.1678, 0.9988], ["C", 0.1666, 0.6671, 0.0118], ["C", 0.332, 0.0004, 0.0144], ["C", 0.165, 0.1668, 0.013], ["C", 0.3357, 0.499, 0.0146], ["C", 0.5, 0.8334, 0.0147], ["C", 0.4983, 0.3315, 0.0161], ["C", 0.669, 0.6709, 0.0142], ["C", 0.8353, 0.0029, 0.0149], ["C", 0.6673, 0.1623, 0.0141], ["C", 0.831, 0.4984, 0.0147], ["C", 0.0009, 0.8347, 0.014], ["C", 0.0013, 0.3355, 0.0137], ["Si", 0.1666, 0.6668, 0.0569], ["Si", 0.3328, 0.9998, 0.0577], ["Si", 0.166, 0.1666, 0.0572], ["Si", 0.3335, 0.4995, 0.0579], ["Si", 0.5, 0.8334, 0.0579], ["Si", 0.499, 0.3326, 0.0586], ["Si", 0.6671, 0.6678, 0.0579], ["Si", 0.8337, 0.0008, 0.0579], ["Si", 0.6669, 0.165, 0.0577], ["Si", 0.8331, 0.4997, 0.0581], ["Si", 0.0004, 0.834, 0.0577], ["Si", 0.0002, 0.3336, 0.0574], ["C", 0.1667, 0.5, 0.0722], ["C", 0.3333, 0.8333, 0.0722], ["C", 0.1667, 1.0, 0.0722], ["C", 0.3333, 0.3333, 0.0722], ["C", 0.5, 0.6667, 0.0722], ["C", 0.5, 0.1667, 0.0722], ["C", 0.6667, 0.5, 0.0722], ["C", 0.8333, 0.8333, 0.0722], ["C", 0.6667, 1.0, 0.0722], ["C", 0.8333, 0.3333, 0.0722], ["C", 0.0, 0.6667, 0.0722], ["C", 0.0, 0.1667, 0.0722], ["Si", 0.1667, 0.5, 0.1158], ["Si", 0.3333, 0.8333, 0.1158], ["Si", 0.1667, 1.0, 0.1158], ["Si", 0.3333, 0.3333, 0.1158], ["Si", 0.5, 0.6667, 0.1158], ["Si", 0.5, 0.1667, 0.1158], ["Si", 0.6667, 0.5, 0.1158], ["Si", 0.8333, 0.8333, 0.1158], ["Si", 0.6667, 1.0, 0.1158], ["Si", 0.8333, 0.3333, 0.1158], ["Si", 0.0, 0.6667, 0.1158], ["Si", 0.0, 0.1667, 0.1158], ["C", 0.1667, 0.6667, 0.1303], ["C", 0.3333, 0.0, 0.1303], ["C", 0.1667, 0.1667, 0.1303], ["C", 0.3333, 0.5, 0.1303], ["C", 0.5, 0.8333, 0.1303], ["C", 0.5, 0.3333, 0.1303], ["C", 0.6667, 0.6667, 0.1303], ["C", 0.8333, 0.0, 0.1303], ["C", 0.6667, 0.1667, 0.1303], ["C", 0.8333, 0.5, 0.1303], ["C", 0.0, 0.8333, 0.1303], ["C", 0.0, 0.3333, 0.1303], ["Si", 0.1667, 0.6667, 0.1737], ["Si", 0.3333, 0.0, 0.1737], ["Si", 0.1667, 0.1667, 0.1737], ["Si", 0.3333, 0.5, 0.1737], ["Si", 0.5, 0.8333, 0.1737], ["Si", 0.5, 0.3333, 0.1737], ["Si", 0.6667, 0.6667, 0.1737], ["Si", 0.8333, 0.0, 0.1737], ["Si", 0.6667, 0.1667, 0.1737], ["Si", 0.8333, 0.5, 0.1737], ["Si", 0.0, 0.8333, 0.1737], ["Si", 0.0, 0.3333, 0.1737], ["C", 1.0, 0.5, 0.188], ["C", 0.1667, 0.8333, 0.188], ["C", 0.0, 0.0, 0.188], ["C", 0.1667, 0.3333, 0.188], ["C", 0.3333, 0.6667, 0.188], ["C", 0.3333, 0.1667, 0.188], ["C", 0.5, 0.5, 0.188], ["C", 0.6667, 0.8333, 0.188], ["C", 0.5, 1.0, 0.188], ["C", 0.6667, 0.3333, 0.188], ["C", 0.8333, 0.6667, 0.188], ["C", 0.8333, 0.1667, 0.188], ["Si", 1.0, 0.5, 0.2316], ["Si", 0.1667, 0.8333, 0.2316], ["Si", 0.0, 0.0, 0.2316], ["Si", 0.1667, 0.3333, 0.2316], ["Si", 0.3333, 0.6667, 0.2316], ["Si", 0.3333, 0.1667, 0.2316], ["Si", 0.5, 0.5, 0.2316], ["Si", 0.6667, 0.8333, 0.2316], ["Si", 0.5, 1.0, 0.2316], ["Si", 0.6667, 0.3333, 0.2316], ["Si", 0.8333, 0.6667, 0.2316], ["Si", 0.8333, 0.1667, 0.2316], ["C", 0.1667, 0.6667, 0.2461], ["C", 0.3333, 0.0, 0.2461], ["C", 0.1667, 0.1667, 0.2461], ["C", 0.3333, 0.5, 0.2461], ["C", 0.5, 0.8333, 0.2461], ["C", 0.5, 0.3333, 0.2461], ["C", 0.6667, 0.6667, 0.2461], ["C", 0.8333, 0.0, 0.2461], ["C", 0.6667, 0.1667, 0.2461], ["C", 0.8333, 0.5, 0.2461], ["C", 0.0, 0.8333, 0.2461], ["C", 0.0, 0.3333, 0.2461], ["H", 0.1667, 0.6667, 0.2707], ["H", 0.3333, 0.0, 0.2707], ["H", 0.1667, 0.1667, 0.2707], ["H", 0.3333, 0.5, 0.2707], ["H", 0.5, 0.8333, 0.2707], ["H", 0.5, 0.3333, 0.2707], ["H", 0.6667, 0.6667, 0.2707], ["H", 0.8333, 0.0, 0.2707], ["H", 0.6667, 0.1667, 0.2707], ["H", 0.8333, 0.5, 0.2707], ["H", 0.0, 0.8333, 0.2707], ["H", 0.0, 0.3333, 0.2707], ["O", 0.165, 0.1096, 0.7092], ["Zr", 0.7738, 0.2234, 0.8162], ["O", 0.8985, 0.652, 0.9039], ["O", 0.6465, 0.3122, 0.9655], ["O", 0.2291, 0.4964, 0.9117], ["O", 0.5023, 0.4997, 0.6666], ["Zr", 0.6945, 0.6814, 0.8843], ["O", 0.4016, 0.8964, 0.9059], ["O", 0.6812, 0.9978, 0.9129], ["O", 0.2887, 0.1739, 0.8458], ["Al", 0.1666, 0.6455, 0.7659], ["O", 0.0097, 0.5164, 0.6694], ["O", 0.8343, 0.6799, 0.668], ["Zr", 0.9968, 0.6788, 0.7021], ["O", 0.4706, 0.9698, 0.8458], ["O", 0.1771, 0.3531, 0.9612], ["O", 0.1551, 0.9933, 0.9063], ["O", 0.3162, 0.8065, 0.7809], ["O", 0.5458, 0.9003, 0.7376], ["Zr", 0.1729, 0.0595, 0.7546], ["Zr", 0.6204, 0.496, 0.7018], ["O", 0.2385, 0.6089, 0.8397], ["Zr", 0.4833, 0.3231, 0.867], ["Zr", 0.2987, 0.8159, 0.8265], ["Al", 0.0911, 0.4278, 0.8195], ["O", 0.815, 0.4993, 0.7157], ["O", 0.9556, 0.8247, 0.7191], ["Zr", 0.9887, 0.8328, 0.9304], ["O", 0.4853, 0.1708, 0.9], ["O", 0.1617, 0.8533, 0.9601], ["O", 0.3874, 0.6159, 0.721], ["O", 0.6757, 0.7813, 0.8458], ["O", 0.9693, 0.002, 0.8477], ["Zr", 0.0076, 0.3597, 0.9275], ["O", 0.2048, 0.3687, 0.7337], ["O", 0.5041, 0.5222, 0.8599], ["O", 0.6724, 0.7017, 0.7154], ["O", 0.3592, 0.6629, 0.9627], ["Al", 0.8238, 0.8317, 0.6899], ["O", 0.5157, 0.3661, 0.8169], ["O", 0.1409, 0.6395, 0.7253], ["O", 0.6123, 0.1841, 0.7243], ["O", 0.3381, 0.1686, 0.9624], ["Zr", 0.3412, 0.0327, 0.9305], ["Al", 0.0923, 0.2922, 0.7684], ["O", 0.2269, 0.2466, 0.7831], ["Zr", 0.5823, 0.5844, 0.8146], ["O", 0.4449, 0.5628, 0.7839], ["Zr", 0.5009, 0.8215, 0.9335], ["Zr", 0.8165, 0.8886, 0.7587], ["O", 0.0087, 0.9123, 0.7801], ["O", 0.8424, 0.6637, 0.9631], ["O", 0.3394, 0.0838, 0.7836], ["O", 0.5194, 0.4925, 0.9642], ["Zr", 0.1159, 0.1465, 0.8744], ["O", 0.806, 0.3387, 0.9114], ["Zr", 0.5282, 0.8075, 0.6984], ["Al", 0.3452, 0.2206, 0.8069], ["O", 0.6409, 0.4671, 0.9005], ["Zr", 0.9487, 0.7355, 0.808], ["O", 0.9691, 0.324, 0.7172], ["Al", 0.8388, 0.0174, 0.9353], ["Al", 0.7984, 0.9593, 0.8339], ["O", 0.3329, 0.6616, 0.668], ["Zr", 0.3687, 0.4493, 0.9321], ["Zr", 0.7792, 0.2958, 0.6996], ["O", 0.9714, 0.9873, 0.6669], ["O", 0.0351, 0.4959, 0.8874], ["O", 0.76, 0.0891, 0.8503], ["O", 0.1511, 0.3306, 0.6688], ["O", 0.0121, 0.6427, 0.7798], ["O", 0.7639, 0.9623, 0.7943], ["O", 0.6701, 0.2821, 0.855], ["O", 0.1353, 0.3416, 0.8526], ["O", 0.1223, 0.8169, 0.8358], ["Zr", 0.4793, 0.0305, 0.7545], ["O", 0.9882, 0.171, 0.91], ["O", 0.624, 0.1507, 0.7866], ["Zr", 0.5956, 0.0752, 0.8812], ["O", 0.5253, 0.6584, 0.9128], ["O", 0.474, 0.9807, 0.9623], ["O", 0.8594, 0.1707, 0.9609], ["O", 0.5024, 0.9604, 0.6698], ["O", 0.7544, 0.698, 0.7857], ["Zr", 0.1868, 0.4994, 0.6999], ["O", 0.8068, 0.9684, 0.713], ["O", 0.9715, 0.4833, 0.9609], ["O", 0.9725, 0.9843, 0.9613], ["O", 0.8362, 0.1743, 0.6684], ["O", 0.6795, 0.8692, 0.9629], ["O", 0.9672, 0.2553, 0.7998], ["O", 0.1594, 0.8505, 0.6696], ["O", 0.9315, 0.4395, 0.83], ["O", 0.3577, 0.1599, 0.6663], ["O", 0.9968, 0.1127, 0.7504], ["Al", 0.2519, 0.0235, 0.6913], ["O", 0.3233, 0.3016, 0.8997], ["Zr", 0.9999, 0.1525, 0.702], ["Zr", 0.7599, 0.4677, 0.9378], ["Zr", 0.852, 0.4769, 0.8699], ["O", 0.8325, 0.8645, 0.9112], ["O", 0.7954, 0.611, 0.8446], ["O", 0.4844, 0.4054, 0.7342], ["O", 0.2927, 0.9808, 0.7277], ["Al", 0.1935, 0.5052, 0.8733], ["Al", 0.3881, 0.4873, 0.7475], ["O", 0.6689, 0.3508, 0.6676], ["O", 0.6767, 0.8241, 0.6647], ["O", 0.1569, 0.4867, 0.781]]}, "definitions": "The barrier for holes is the channel's valence edge less the insulator's, and that for electrons is the insulator's conduction edge less the channel's. By our own rule, the glass's valence edge passes over one filled level for every 20 anions, which in oxides usually puts it 0.2 to 0.7 eV under the highest, and with nitrogen can put it further. Its conduction edge passes over up to as many empty levels that are spread over fewer than ten atoms.", "run_times": ["r²SCAN and HSE06 on the channel's crystal (8 atoms): 8 s on 16 vCPUs (Intel Xeon).", "melt, quench and vibrations of the glass with PET-MAD, 6 runs (114 atoms): 1,701 to 1,749 s each on 4 vCPUs (AMD EPYC).", "r²SCAN relaxation of the glass in the DFT code, 6 runs (114 atoms): 88 to 669 s each on 16 vCPUs (AMD EPYC).", "levels of the glass in the DFT code, once with HSE06 and twice with dielectric-dependent PBE0, 6 runs (114 atoms): 209 to 320 s each on 16 vCPUs (AMD EPYC).", "melt and quench of the insulator on the channel with PET-MAD, 10 runs (277 atoms): 839 to 2,415 s each on 16 vCPUs (AMD EPYC, Intel Xeon).", "r²SCAN relaxation of the stack in the DFT code, 10 runs (373 atoms): 201 to 491 s each on 16 vCPUs (AMD EPYC, Intel Xeon)."]}